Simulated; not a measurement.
{"formula": "SrGe2P2", "space_group": "P4_2mc", "property": "point defect", "of": {"defect": "Se on P's site"}, "method": {"name": "DD-RSH-CAM supercell at one k-point, with the atoms held where r²SCAN left them after a search in PBEsol, and corrected for its size", "program": "VASP 6.6.1, with our DFT code for the band gap and the permittivities, and pydefect 0.10.1 for the correction", "known_error": "Seventeen donors' levels were 0.19 eV from measured ones on average, but the six deeper than 0.1 eV were 0.4 off and the worst 1.7."}, "notes": ["Charges from +3 to −1 were calculated, in a supercell of 60 atoms whose images lie 10.7 Å apart. There, at one mean-value k-point, away from Γ, VASP relaxed 14 defect structures with PBEsol, and then, with r²SCAN, the best at each charge that the defect held. A relaxation stops, often at its first step in the second functional, once it is predicted to gain under 4 meV more in the first or 8 meV in the second, and that gain is counted. One that runs out of steps may have up to 50 meV left. The size correction (after Kumagai and Oba) uses a static permittivity of 17 to 21 by axis.", "Only the nearest neighbours are listed, so longer bonds may be left out.", "A shallow level's depth isn't the hybrid's own, since the model takes its mass and permittivity from the study in r²SCAN."], "caution": "Some of these results are doubtful; see the notes after them.", "structure": {"cell": {"a": 7.532, "c": 8.321}, "sites": [["Sr", "2a", 0, 0, 0], ["Sr", "2c", 0, 0.5, 0.0297], ["Ge", "4e", 0.1655, 0.5, 0.6195], ["Ge", "4e", 0.3301, 0.5, 0.3674], ["P", "8f", 0.2302, 0.2433, 0.7603]], "relaxed_in": "r²SCAN", "starting_structure": "a guess, made by putting other elements into another crystal's structure, and relaxing or resizing it with learned potentials"}, "values": {"host_band_gap_eV": 1.13, "stable_charges": [1, 0], "transition_levels": [{"charges": "+1/0", "above_valence_band_eV": 1.11, "below_conduction_band_eV": 0.01, "kind": "shallow donor"}]}, "ground_state": {"method": "r²SCAN", "program": "our DFT code", "energy_above_hull_meV_per_atom": 21, "magnetic_order": "none"}, "notes_on_the_results": {"notes": ["VASP then ran DD-RSH-CAM on two of the defect's structures and on the perfect cell, with the atoms held. Those are the states that were stable in r²SCAN or might become so, and the hybrid hasn't tested any other charge. The valence-band top is the perfect cell's highest level, moved by r²SCAN's step from its k-point to the true top, and the gap of 1.1 eV is DD-RSH-CAM's by our DFT code. DD-RSH-CAM's share of exact exchange falls from 100% at short range to 10% at long range, which is the inverse of the crystal's electronic permittivity, and is half way between at 0.4 Å.", "As the Fermi level rises through the gap, the defect's charge goes from +1 to 0. (+1/0) is shallow: no deeper state of its electron was found, and a hydrogen-like model with a calculated band mass of 0.35 free-electron masses binds it by roughly 0.013 eV. No negative state was found to be stable in the gap.", "Counting from the valence-band top, the study from r²SCAN's energies, in HSE06's gap of 1.1 eV, has (+1/0) shallow, about 0.013 eV from the conduction-band bottom by a hydrogen-like model.", "At a charge of +1, it has 2 Ge at 2.46 Å, where P had 2 Ge at 2.31 Å.", "In DD-RSH-CAM some of the charge is in a band at a charge of 0, so that state is left out.", "At a charge of −1 the extra electrons spread widely from each of the search's usual starting structures that settled in PBEsol, whose conduction band lies too low. So three distorted starting structures were relaxed again at a k-point where that band lies 0.37 eV higher. The lowest structure that kept those electrons localised gave no such state back at the usual k-point, with its atoms held. A DX centre isn't ruled out.", "These further numbers aren't settled. A state at a charge of 0 isn't counted, since some of the charge is in a band. If it is counted, then by DD-RSH-CAM's own states, at +1 and 0, (+1/0) lies 0.12 eV below the conduction-band bottom. The energy of so spread an electron depends on the cell. At its one k-point, the perfect crystal's lowest empty level lies 0.16 eV above the conduction-band bottom, and the electron gains up to 0.16 eV by exchange with itself.", "The remaining notes are on the crystal's structure and ground state.", "At its size, the gap in r²SCAN is typically 20 to 40% too narrow, by our tests, and can be under half the real one."]}, "run_times": {"this_property": ["Our DFT code, r²SCAN DFPT permittivity and Born charges with their ground state (20 atoms, 48 k-points, 6×6×6 k-mesh for the density and further k-points of its own for the field's response): 3.2 min on 16 vCPUs (Intel Xeon).", "Our DFT code, RPA@r²SCAN dielectric matrix at one q-point with its ground state (20 atoms, 1 k-point, 1,969 empty bands, 150 eV screening cutoff): 72 s on 16 vCPUs (Intel Xeon).", "Our DFT code, DD-RSH-CAM single point (20 atoms, 32 k-points): 3.2 min on 16 vCPUs (Intel Xeon).", "Our DFT code, DD-RSH-CAM's screened stand-in single point with band energies (20 atoms, 32 k-points, bands at 2 k-points): 4.6 min on 16 vCPUs (Intel Xeon).", "Our DFT code, r²SCAN single point (20 atoms, 3×3×3 k-mesh): 15 s on 4 vCPUs (AMD EPYC).", "Our DFT code, HSE06 single point with band energies (20 atoms, 32 k-points, bands at 2 k-points): 2.7 min on 16 vCPUs (AMD EPYC).", "Our DFT code, r²SCAN single point with band energies (20 atoms, 54 k-points, bands at 4 k-points): 21 s on 4 vCPUs (AMD EPYC).", "Our DFT code, r²SCAN DFPT Γ-point phonons, permittivity and Born charges with their ground state (20 atoms, 48 k-points, 6×6×6 k-mesh for the density and further k-points of its own for the field's response): 3.0 min on 16 vCPUs (Intel Xeon).", "pydefect, finite-size charge corrections, 15 runs: 2 to 3 s each on 4 vCPUs, summing to 39 s.", "Its runs, timed or not, include those on the perfect crystal, and the semilocal search for the defect's structures."]}}